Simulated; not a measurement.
{"formula": "SiO2", "space_group": "P4_2/mnm", "property": "refractive index and optical absorption", "method": {"name": "r²SCAN by independent particles, moved to HSE06's gap, without excitons, local fields, phonons or spin–orbit coupling", "program": "dft", "known_error": "In our tests on 54 crystals with direct gaps over 1.2 eV, it missed the refractive index measured below the gap by 3% on average, while Abbe numbers were about a quarter too high, and absorption near the edge was often only half the measured."}, "notes": ["The onsets share the error of HSE06's gap. In our tests on 19 crystals other than halides to which it gave over 6 eV, HSE06 missed the measured gap, mostly an edge of absorption, by 0.65 eV on average, and was usually too narrow.", "The remaining notes are on the crystal's structure and ground state.", "The measured crystal that matches it was made under high pressure, and may be only metastable at normal pressure.", "A real form can lie above another if it is made at high pressure or temperature. DFT can also misrank two forms, as r²SCAN puts rutile above anatase, and hcp Co above bcc.", "The gap in r²SCAN is typically 20 to 30% too narrow, by our tests."], "caution": "The crystal's structure or ground state is in some doubt; see the notes after the results.", "values": {"refractive_index_at_long_wavelengths": 1.76, "electronic_permittivity": 3.09, "refractive_index_at_589_nm": 1.77, "refractive_index_at_589_nm_by_polarisation": {"across c": 1.75, "along c": 1.8}, "birefringence_at_long_wavelengths": 0.05, "birefringence_at_589_nm": 0.051, "abbe_number": 110, "onset_of_direct_absorption_at_1_per_μm_eV": 8.55, "onset_above_band_gap_eV": 0.89, "onset_of_direct_absorption_at_10_per_μm_eV": 9.95, "direct_absorption_at_589_nm_per_μm": 0, "efficiency_of_an_ideal_solar_cell_0.5_μm_thick_by_direct_absorption_percent": 0.0}, "measured": ["The measured optical gap is 8.75 eV, the onset of intrinsic absorption, from 290 to 450 K, by optical absorption, on a single crystal, taken here to be of the form with space group P4_2/mnm (Trukhin et al., Solid State Communications, 2004).", "The measured refractive index is 1.8, for light polarised in the basal plane (quoted by the Handbook of Mineralogy).", "A measured optical gap includes the effect of vibrations, which usually narrow it, by as much as 1 eV in the widest gaps. The exciton's binding lowers it too, and only some calculations include that. It can lie above a calculated one where the gap is indirect or forbidden, or where it is read from a Tauc plot, which depends on the kind of transition that is assumed.", "An index that is measured with visible or near-infrared light lies above its long-wavelength limit, and the more so the nearer the light is to the gap.", "Measured on SiO2 (amorphous): electronic permittivity 2.25.", "Measured on SiO2 (amorphous): electronic permittivity 2.13.", "Measured: refractive index 1.799 (stishovite, at 589 nm, single value).", "Measured: refractive index 1.799 (stishovite, at 589 nm, in the basal plane, 293 K).", "Measured: refractive index 1.826 (stishovite, at 589 nm, along c, synthetic).", "Measured: refractive index 1.815 (stishovite, at 589 nm, mean over directions).", "Measured: refractive index 1.8 (stishovite, at 589 nm, in the basal plane, synthetic).", "Measured: refractive index 1.8 (stishovite, at 589 nm, in the basal plane).", "Measured: refractive index 1.826 (stishovite, at 589 nm, along c, 293 K).", "Measured: size of the birefringence 0.027 (stishovite, at 589 nm).", "Measured: size of the birefringence 0.027 (stishovite, at 589 nm, uniaxial positive)."], "structure": {"cell": {"a": 4.185, "c": 2.669}, "sites": [["Si", "2a", 0, 0, 0], ["O", "4f", 0.3061, 0.3061, 0]], "relaxed_in": "r²SCAN", "starting_structure": "a measured one from the Crystallography Open Database"}, "ground_state": {"method": "r²SCAN", "program": "dft", "energy_above_hull_meV_per_atom": 143, "magnetic_order": "none"}, "notes_on_the_results": {"notes": ["Every transition is moved up by 1.15 eV, which makes the least direct gap 7.66 eV, as in HSE06. That is also its band gap.", "The transition across r²SCAN's least direct gap, at Γ, is forbidden or nearly so: its Kane energy 2|p|²/m is under 0.01 eV. The first transition at that point whose mean Kane energy is 1 eV or more lies 0.88 eV higher.", "Direct absorption that is under 1 per μm, but can still matter in a thick piece, begins at the least direct gap of 7.66 eV.", "Some polarisation reaches 1 per μm at 8.53 eV, and at 9.58 eV all of them do, a spread of 1.05 eV. By axis, it is first reached at 8.53 eV across c and 9.58 eV along c.", "Up to 15 eV, the mean ε₂, smoothed by 0.1 eV, has a peak of 6.2 at 14.6 eV.", "The remaining notes are on the crystal's structure and ground state.", "The crystal lies 143 meV per atom above another structure of this formula, a measured one (COD 9005017) in space group P3_221."]}, "run_times": {"this_property": ["HSE06 single point (6 atoms, 175 k-points): 9 s on 16 vCPUs (Intel Xeon).", "r²SCAN single point with independent-particle optics (6 atoms, 350 k-points, 175-point k-mesh for the optics, 31 bands, k·p interpolation between the k-points): 10 s on 4 vCPUs (AMD EPYC).", "r²SCAN single point with independent-particle optics (6 atoms, 350 k-points, 1 k-point for the optics, 11 empty bands): 4 s on 4 vCPUs (AMD EPYC).", "Together these used 3.3 vCPU-minutes."]}}